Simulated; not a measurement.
{"material": "NiSn with Al on 3 of 10 Sn sites", "family": "alloyed compounds of solder joints and wire bonds", "design": {"compound": "NiSn", "pad_additive": "none", "pad_percent": 10, "solder_additive": "Al", "solder_percent": 30}, "formula": "Ni10Sn7Al3", "started_from": "a structure of the plain compound from a list of calculated crystals, which a learned potential may have relaxed", "space_group_of_that_start": "P6_3/mmc", "method": "r²SCAN, at 0 K, with the cell and atoms relaxed and without spin–orbit coupling", "check_against_measurements": {"summary": "For plain compounds the change of volume passed its check against diffraction, where differences between two missed by 1.6 percentage points (root mean square, 106 crystals), or 2.1 for those of Fe and Co (19). So did an additive's effect on it in alloys without Fe or Co, missing by 0.8 in 10 series. The heat was compared with calorimetry on 52 crystals, and on 11 additions, whose effects it missed by 3.7 kJ for each mole of atoms, against a bar of 2.5, and the energy above rivals is unchecked.", "properties": {"change of volume": {"bar": "missed, with an error in an additive's effect of 1.01 percentage points in alloys with Fe or Co, the only ones that missed, against a bar of 1 and 1.7 for predicting no change", "least_change_taken_as_resolved": "2.2 percentage points"}, "heat of reaction": {"bar": "missed, with an error in a change of 11 kJ for each mole of atoms, against a bar of 8 and 27 for predicting no change", "least_change_taken_as_resolved": "11.1 kJ/mol of atoms"}}}, "warnings": "The compound is in the lowest of the ordered structures that were tried, which isn't always the one that is known, and it may form only when hot or under pressure. Most measured compounds of Cu, Ni, Fe and Co give out more heat than is calculated, so a positive heat needn't mean that one doesn't form. The rivals are the elements and a list of binary compounds, calculated in the same way, with no solid solutions or ternary compounds. Phonons aren't tested.", "volume_change_on_forming_from_the_solid_elements_percent": -7.52, "heat_of_formation_kJ_per_mole_of_atoms": -24.66, "energy_above_its_rivals_kJ_per_mole_of_atoms": 13.35, "rivals_lowest_mixture_by_shares_of_the_atoms": {"NiAl": 0.3, "NiSn": 0.7}, "largest_move_of_an_atom_on_relaxing_angstrom": 0.29, "largest_strain_of_the_cells_shape_percent": 5.0, "passes_the_test_of_stability": false, "test_of_stability": "On relaxing, no atom moves by over 0.6 Å and the cell's shape strains by at most 12%. The crystal also lies at most 5 kJ for each mole of atoms above its rivals, or, if the compound without additives already lies above its own rivals, at most 5 kJ more than that.", "volume_cubic_angstrom_per_atom": 15.992, "density_g_per_cm3": 7.782, "structure_before_relaxing": {"cell_angstrom": [[6.2634, 0.0, 0.0], [0.0, 6.7209, 0.0], [-0.2535, -3.3604, 7.6149]], "symbols": ["Ni", "Ni", "Al", "Sn", "Ni", "Ni", "Sn", "Al", "Ni", "Ni", "Al", "Sn", "Ni", "Ni", "Sn", "Sn", "Ni", "Ni", "Sn", "Sn"], "fractional_positions": [[0.8, 0.4, 0.8], [0.5, 0.5, 0.0], [0.45, 0.18333, 0.7], [0.15, 0.61667, 0.9], [0.6, 0.8, 0.6], [0.3, 0.9, 0.8], [0.25, 0.58333, 0.5], [0.95, 0.01667, 0.7], [0.4, 0.2, 0.4], [0.1, 0.3, 0.6], [0.05, 0.98333, 0.3], [0.75, 0.41667, 0.5], [0.0, 0.0, 0.0], [0.7, 0.1, 0.2], [0.65, 0.78333, 0.9], [0.35, 0.21667, 0.1], [0.2, 0.6, 0.2], [0.9, 0.7, 0.4], [0.85, 0.38333, 0.1], [0.55, 0.81667, 0.3]]}, "structure_after_relaxing": {"cell_angstrom": [[6.3657, -0.1275, -0.0683], [-0.1403, 6.5345, -0.1899], [-0.2708, -3.4718, 7.797]], "symbols": ["Ni", "Ni", "Al", "Sn", "Ni", "Ni", "Sn", "Al", "Ni", "Ni", "Al", "Sn", "Ni", "Ni", "Sn", "Sn", "Ni", "Ni", "Sn", "Sn"], "fractional_positions": [[0.77999, 0.35436, 0.78091], [0.49336, 0.48411, -0.00989], [0.42032, 0.18059, 0.68817], [0.14619, 0.60158, 0.89547], [0.61964, 0.8383, 0.61686], [0.30781, 0.9155, 0.80632], [0.24994, 0.59144, 0.50342], [0.977, 0.01517, 0.71501], [0.38701, 0.19011, 0.39982], [0.08713, 0.26657, 0.58699], [0.03868, 0.9849, 0.28524], [0.7516, 0.42387, 0.50423], [0.00235, -0.00267, 0.00069], [0.70502, 0.0998, 0.19913], [0.65128, 0.76985, 0.8906], [0.35085, 0.22345, 0.1148], [0.20248, 0.6221, 0.20611], [0.91479, 0.732, 0.41226], [0.84891, 0.38938, 0.09427], [0.56566, 0.81958, 0.30959]]}, "additives_sites": "One ordered arrangement, the lowest that the learned potential PET-MAD found on relaxing candidates. It also gave the starting volume.", "unused_percentage": "Where the design's additive is \"none\", nothing is added, and the percentage beside it has no effect.", "run_times": ["search of arrangements with the learned potential PET-MAD (20 atoms): 69 s on 16 vCPUs (AMD EPYC).", "r²SCAN relaxation of the cell, 2 runs (20 atoms): 1,372 to 2,163 s each on 16 vCPUs (Intel Xeon).", "r²SCAN bands in the DFT code (20 atoms): 340 s on 16 vCPUs (Intel Xeon)."]}